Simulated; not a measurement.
{"property": "adsorption energy beyond DFT", "adsorbate": "NH2", "adsorbate_name": "amino radical", "adsorbate_formula": "H2N", "surface": "TiN(111), with a full layer of O in the places of the next N, and H on one O in three", "series": ["Adsorption of NHx on TiN(111), with a full layer of O in the places of the next N, and H on one O in three, changing the number of H", "Adsorption of the radicals CH3, NH2, OH and F on TiN(111), with a full layer of O in the places of the next N, and H on one O in three, changing the element", "Adsorption of NH2 on the metals, nitrides and oxides that meet in selective deposition, changing the surface", "Adsorption of NH2 on TiN(111), changing how the surface is ended"], "definition": "The energy of the slab with one adsorbate, less those of the relaxed clean slab and the free adsorbate, so that a negative one means binding. It has no zero-point, thermal or spin–orbit term.", "slab": "The slab was cut from the bulk crystal, with 7 atomic layers, of which 4 are Ti. The lowest 3 are held at the bulk's places. A held layer of O covers its back. Its cell has 48 Ti, 36 N, 24 O and 4 H, and one adsorbate on one side, which is 1.08 per nm².", "structures": "A value beyond DFT is from single points on r²SCAN+rVV10's lattice and structures, and not at its own minimum. The structure with the adsorbate is the lowest found in which it stays whole, from poses that learned potentials proposed. Its N is bonded to 1 Ti of the surface. Within the slab 3 Ti–N bonds opened.", "methods": {"RPA": "Exact exchange and the RPA's correlation on PBEsol's orbitals, with PAW, cutoffs of 570 eV for the orbitals and 200 eV for the response, and the DFT code's own corrections for that cutoff and for the mesh. It takes the whole slab, without spin, in a cell 26 Å high, with a shifted 2×2 mesh, and the free adsorbate in a box, spin-polarised, with 1 unpaired electron. The slab has Fermi–Dirac smearing of 0.1 eV.", "the functionals": "Plane-wave PAW DFT, with a dipole correction and Gaussian smearing of 0.2 eV, extrapolated to none. r²SCAN+rVV10 relaxed the slabs at a cutoff of 570 eV with a shifted 2×2 mesh, and their energies are single points with a shifted 3×3 mesh. rev-vdW-DF2, vdW-DF2 and RPBE each relaxed the lowest structure and its references again, with no search of its own (so a looser form may be lower in it) and with the slab scaled to its own lattice, at 510 eV (570 for vdW-DF2). The free adsorbate is in a box, at Γ with 0.01 eV of smearing. The DFT code's cutoffs are the middle of a smooth edge, and its single points have its search for lower electronic states. The slab's runs have no spin, and that with the adsorbate was tested for a magnetic state."}, "known_errors": {"beyond DFT": "This sort of face and adsorbate is unchecked against measurements. In tests of convergence alone, a finer mesh or a higher response cutoff moved the RPA by 0.01 eV (1%) on average.", "the functionals": "This sort of face wasn't checked against measurements. On others r²SCAN+rVV10 mostly bound small adsorbates too strongly, with mean errors of 23% for atoms, radicals and CO on bare metals, 31% for other molecules there and 41% on bare conducting compounds. Against the RPA on its own structures, on Cu, Ru, Mo and TiN, r²SCAN+rVV10 bound molecules more strongly by 0.42 eV on average (44%, in 38 cases), and atoms and radicals by 0.45 eV (12%, in 17). rev-vdW-DF2 did so by 21% and 13%. In 70 random cases, two searches that were at least as thorough as this one differed by over 0.05 eV in five (by up to 1.2 eV, or about 50%), and in a sixth only one of them found a minimum with the molecule whole. So a lower structure is missed in a few per cent or more. In 25 cases, 1.3 to 2 times the area moved the energy by 0.02 eV on average (1%), and 0.19 at most. On ten metallic faces two more held layers moved CO's and O's energies by 0.06 eV on average (2%), and by 0.13 at most."}, "notes": ["The full, ordered layer is an idealised ending.", "In r²SCAN+rVV10 the search also met a lower product of a reaction, so the whole adsorbate is at best metastable."], "adsorption_energy_eV": {"RPA": -1.74, "r²SCAN+rVV10": -2.04, "rev-vdW-DF2": -2.08, "vdW-DF2": -2.62, "RPBE": -2.04}, "agreement": "All the methods agree on the sign.", "structure": {"about": "In Å, from the slab's nearest atom, with z along the outward normal.", "cell_ang": [[10.347, 0.0, 0.0], [-5.174, 8.961, 0.0], [0.0, 0.0, 27.0]], "adsorbate": ["N -0.08 0.00 1.89", "H -0.17 0.83 2.46", "H -0.16 -0.83 2.46"], "nearest_atoms_of_the_slab": ["Ti 0.00 0.00 0.00", "O -0.80 -1.51 -0.55", "O -0.80 1.51 -0.55", "H 2.54 0.00 0.35", "O 1.94 0.00 -0.41", "H -3.42 -0.01 0.38", "O -3.37 0.00 -0.58", "H -0.76 4.47 0.37", "H -0.76 -4.49 0.37", "O 1.82 -2.98 -0.69", "N 0.97 1.51 -2.91", "N -1.69 0.00 -2.92", "N 0.97 -1.51 -2.91"]}, "run_times": ["the RPA on PBEsol's orbitals, in the DFT code, 2 runs (112 to 115 atoms): 184 to 195 s each on one H200.", "the RPA on PBEsol's orbitals, for the free adsorbate, in the DFT code (3 atoms): 16 s on one H100."]}